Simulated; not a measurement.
{"formula": "Hf4AuInN2", "space_group": "P-6m2", "property": "relaxed structure and formation energy", "method": {"name": "r²SCAN", "program": "dft", "known_error": "On compounds other than oxides and halides in our tests, it missed measured formation enthalpies by 0.06 eV per atom and volumes by 1.6% on average. Its competing phases and elements may have used any of our builds. Put on one zero, their energies agreed within 0.13 meV per atom in nine of ten, but about one magnetic run in fifty ended in another state."}, "notes": ["A learned potential took the relaxation's first steps, and DFT finished it. No distortion of lower symmetry was looked for, except any that an order of spins or orbitals brings, so the crystal may be unstable against one.", "The values with spin–orbit coupling rest on a further run, with no atom moved. All the others leave it out.", "The hull is built from a list of measured and predicted phases of these elements, in the same method. Most of those were relaxed by a learned potential and then loosely by DFT, which in a few left the potential's cell as it was.", "In our tests the cohesive energies of 22 transition metals missed by 0.4 eV per atom on average, and a compound carries its elements' errors in proportion.", "The states at the Fermi level are averaged over about 0.1 eV.", "A label such as Hf1 counts that element's sites, in the structure's order.", "Our list of phases has no other structure of this formula, so none was compared."], "structure": {"cell": {"a": 3.254, "c": 14.225}, "sites": [["Hf", "2g", 0, 0, 0.3291], ["Hf", "2h", "1/3", "2/3", 0.1555], ["Au", "1a", 0, 0, 0], ["In", "1d", "1/3", "2/3", 0.5], ["N", "2i", "2/3", "1/3", 0.2415]], "relaxed_in": "r²SCAN", "before_relaxation": {"source": "a calculated one from the Open Quantum Materials Database", "space_group": "P-6m2", "cell": {"a": 3.257, "c": 14.296}, "sites": [["Hf", "2g", 0, 0, 0.3295], ["Hf", "2h", "1/3", "2/3", 0.1568], ["Au", "1a", 0, 0, 0], ["In", "1d", "1/3", "2/3", 0.5], ["N", "2i", "2/3", "1/3", 0.2425]]}}, "values": {"formation_energy_eV_per_atom": -1.167, "energy_above_hull_meV_per_atom": 43, "cohesive_energy_eV_per_atom": 6.27, "band_gap_eV": 0.0, "states_at_fermi_level_per_eV_per_atom": 0.31, "unenhanced_sommerfeld_coefficient_mJ_per_K2_per_mol_of_atoms": 0.72, "density_g_per_cm3": 13.41, "volume_Å3_per_atom": 16.31, "magnetic_order": "none", "formation_energy_with_spin_orbit_eV_per_atom": -1.175, "band_gap_with_spin_orbit_eV": 0.0, "states_at_fermi_level_with_spin_orbit_per_eV_per_atom": 0.32, "dimensions_of_bonding": 3, "is_polar": false, "nearest_neighbours_Å": {"Hf–N": 2.24, "Hf–Au": 2.9, "Hf–In": 3.07}, "neighbours": {"Hf1": "3 N at 2.25 Å, 3 In at 3.07 Å and 9 Hf (3 at 3.10 and 6 at 3.25 Å)", "Hf2": "3 N at 2.24 Å, 3 Au at 2.90 Å and 9 Hf (3 at 3.10 and 6 at 3.25 Å)", "Au": "6 Hf at 2.90 Å and 6 Au at 3.25 Å [anticuboctahedron]", "In": "6 Hf at 3.07 Å and 6 In at 3.25 Å [anticuboctahedron]", "N": "6 Hf (3 at 2.24 and 3 at 2.25 Å) [NHf₆ octahedron]"}, "lowest_mixture_of_other_formulas": [{"formula": "Hf3AuN", "space_group": "Cmcm", "share_of_atoms": 0.312, "formation_energy_eV_per_atom": -1.121, "structure_is_from": "OQMD"}, {"formula": "HfN", "space_group": "P6_3/mmc", "share_of_atoms": 0.25, "formation_energy_eV_per_atom": -1.918, "structure_is_from": "OQMD"}, {"formula": "Hf2InN", "space_group": "P6_3/mmc", "share_of_atoms": 0.25, "formation_energy_eV_per_atom": -1.136, "structure_is_by_analogy": true}, {"formula": "HfAuIn", "space_group": "F-43m", "share_of_atoms": 0.188, "formation_energy_eV_per_atom": -0.514, "structure_is_by_analogy": true}], "energy_above_that_mixture_meV_per_atom": 43}, "notes_on_the_results": {"notes": ["Through its 3 N, each Hf shares edges with 3 Hf, and corners with 9 Hf (Hf–N–Hf 92 to 180°). That count leaves out Au and In.", "The formation energy is relative to hcp Hf, fcc Au, tetragonal In and N₂ molecules.", "The HfN in the mixture lies 39 meV per atom below a measured form, which is in space group Fm-3m (COD 1539063).", "No lower state came from starting with parallel spins."]}, "run_times": {"relaxation_and_ground_state": ["The learned potential PET-MAD, first guess at the structure, which DFT may not use (8 atoms): 18 s on 4 vCPUs (AMD EPYC).", "r²SCAN single point, 5 runs (8 atoms): from 12 s (363 k-points, light settings) to 25 s (900 k-points) on 4 vCPUs (AMD EPYC), summing to 94 s.", "r²SCAN relaxation (8 atoms, 432 k-points, 5 steps): 25 s on 4 vCPUs (AMD EPYC).", "r²SCAN single point with band energies (8 atoms, 432 k-points, bands at 150 k-points): 27 s on 4 vCPUs (AMD EPYC).", "r²SCAN single point with density of states (8 atoms, 162 k-points, 1,296-point k-mesh for the density of states): 20 s on 4 vCPUs (AMD EPYC).", "r²SCAN+SOC single point with density of states (8 atoms, 162 k-points, 1,296-point k-mesh for the density of states): 23 s on 16 vCPUs (AMD EPYC).", "Together these used 18 vCPU-minutes."]}}